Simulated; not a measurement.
{"formula": "TaMnIr2", "space_group": "P4/mmm", "property": "magnetic moments under pressure", "method": {"name": "r²SCAN, from cells of slightly less and more volume with the shape and atoms relaxed, at 0 K", "program": "dft", "known_error": "In our tests of r²SCAN on three strongly magnetic metals, the net moment's fall with pressure was within 12% of the measured one in two of them, but three times too small in YFe₂, and in 29 crystals whose d ln m/d ln V was 1 or more, another meta-GGA found no magnetic order in half, and typically differed by a factor of two in the rest."}, "notes": ["The values leave out spin–orbit coupling.", "The remaining notes are on the crystal's structure and ground state.", "r²SCAN can give a metal moments that are too large, or that the real one lacks, and can choose the wrong order."], "values": {"log_moment_slope_with_log_volume": 1.34, "hydrostatic_bulk_modulus_GPa": 236}, "structure": {"cell": {"a": 4.035, "c": 3.637}, "sites": [["Ta", "1a", 0, 0, 0], ["Mn", "1c", 0.5, 0.5, 0], ["Ir", "2e", 0, 0.5, 0.5]], "relaxed_in": "r²SCAN", "starting_structure": "a calculated one from the Alexandria database"}, "ground_state": {"method": "r²SCAN", "program": "dft", "energy_above_hull_meV_per_atom": 0, "magnetic_order": "antiferromagnetic"}, "notes_on_the_results": {"notes": ["With 2% less and more volume (steps of 0.02 in ln V), and the shape and atoms relaxed, in the same magnetic order, the pressure changes by +4.88 and −4.54 GPa, which is a bulk modulus of 236 GPa. Each 1% of volume changes a by 0.45% and c by 0.10%.", "The integral of the spin density's size, which is 0.99 μB per atom, changes by −2.84% when squeezed and by +2.52% when stretched, so d ln m/d ln V is 1.34."]}, "run_times": {"this_property": ["r²SCAN relaxation in a fixed cell, 5 runs (8 atoms, 720 k-points, spin-polarised, 1 step): 11 to 14 s each on 16 vCPUs (AMD EPYC), summing to 63 s."]}}